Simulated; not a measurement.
{"formula": "C16H12AgClN2O4S", "space_group": "P-1", "property": "effective masses", "method": {"name": "r²SCAN+rVV10 without spin–orbit coupling or phonons, as the bare bands' conductivity masses, averaged over each edge's carriers at 300 K", "program": "The DFT code and BoltzTraP2 26.3.1"}, "notes": ["A carrier's mass is the harmonic mean over directions.", "The distance to the next band is the least at one k-point, among the states within 0.1 eV of the edge.", "A density-of-states mass gives the effective density of states at 300 K, and can lie under the conductivity mass where a band isn't parabolic.", "Values are capped at 50 mₑ. A heavier mass is only rough, and the interpolation's noise can make it far too light.", "Coordinates of k are in the reciprocal axes of the conventional cell.", "The remaining notes are on the crystal's structure and ground state.", "r²SCAN+rVV10 puts Cu's and Ag's filled d levels too high, so such a compound's gap is typically 0.6 to 1.1 eV too narrow, and can close."], "caution": "Some of these results are doubtful; see the notes after them.", "structure": {"cell": {"a": 7.025, "b": 8.065, "c": 16.248, "alpha": 103.11, "beta": 90.8, "gamma": 116.12}, "sites": [["Ag", "2i", 0.1791, 0.0431, 0.2439], ["C", "2i", 0.0468, 0.4226, 0.3579], ["C", "2i", 0.08, 0.3417, 0.4208], ["C", "2i", 0.1206, 0.6993, 0.7169], ["C", "2i", 0.1692, 0.6181, 0.3661], ["C", "2i", 0.1667, 0.3973, 0.1629], ["C", "2i", 0.2112, 0.3084, 0.008], ["C", "2i", 0.2293, 0.4539, 0.4919], ["C", "2i", 0.2774, 0.3354, 0.0935], ["C", "2i", 0.3219, 0.7318, 0.4361], ["C", "2i", 0.317, 0.255, 0.9441], ["C", "2i", 0.3505, 0.6501, 0.4995], ["C", "2i", 0.397, 0.8296, 0.0976], ["C", "2i", 0.444, 0.7524, 0.9484], ["C", "2i", 0.4504, 0.3041, 0.1145], ["C", "2i", 0.4978, 0.7674, 0.5737], ["C", "2i", 0.5104, 0.7764, 0.0339], ["O", "2i", 0.1237, 0.2853, 0.7576], ["O", "2i", 0.1515, 0.1396, 0.6167], ["O", "2i", 0.4116, 0.4535, 0.6869], ["O", "2i", 0.3953, 0.1884, 0.7329], ["N", "2i", 0.2983, 0.8714, 0.147], ["N", "2i", 0.3855, 0.1357, 0.3649], ["H", "2i", -0.0141, 0.1898, 0.4147], ["H", "2i", 0.0774, 0.3329, 0.9911], ["H", "2i", 0.0787, 0.4668, 0.1422], ["H", "2i", 0.1432, 0.6825, 0.3182], ["H", "2i", 0.185, 0.6165, 0.7414], ["H", "2i", 0.2513, 0.8211, 0.7017], ["H", "2i", 0.2512, 0.3925, 0.5417], ["H", "2i", 0.2803, 0.4938, 0.2192], ["H", "2i", 0.2695, 0.24, 0.8781], ["H", "2i", 0.3109, 0.7781, 0.932], ["H", "2i", 0.4178, 0.8824, 0.4413], ["H", "2i", 0.4966, 0.6719, 0.819], ["S", "2i", 0.0279, 0.8133, 0.807], ["Cl", "2i", 0.2718, 0.2658, 0.6975]], "relaxed_in": "r²SCAN+rVV10", "starting_structure": "a measured one from the Crystallography Open Database"}, "values": {"electron_mass_mₑ": 5.6, "electron_masses_by_direction_mₑ": {"at 19° from the normal to the ac plane": 3.8, "at 9° from [10−1]": 4.9, "at 25° from [1−11]": 16}, "electron_density_of_states_mass_mₑ": 4.1, "effective_density_of_conduction_states_at_300_K_per_cm3": 2e+20, "conduction_bottom_at": "zone-boundary point k = (0, 0.5, 0)", "distance_to_the_next_conduction_band_eV": 0.21, "hole_mass_mₑ": 7.9, "hole_masses_by_direction_mₑ": {"at 18° from the normal to the ab plane": 3.4, "at 15° from a": 12, "at 24° from [110]": "over 50"}, "hole_density_of_states_mass_mₑ": 7.7, "effective_density_of_valence_states_at_300_K_per_cm3": 5.4e+20, "valence_top_at": "zone-boundary point k = (0, 0.5, −0.5)", "distance_to_the_next_valence_band_eV": 0.01}, "ground_state": {"method": "r²SCAN+rVV10", "program": "dft", "energy_above_hull_meV_per_atom": 496, "magnetic_order": "none"}, "notes_on_the_results": {"notes": ["Holes, whose edge lies at the zone-boundary point k = (0, 0.5, −0.5): 3.44 mₑ at 18° from the normal to the ab plane, 12.3 at 15° from a and 100 at 24° from [110], with a harmonic mean of 7.85. Their density-of-states mass, with all bands and valleys, is 7.73 mₑ. At the edge's own wavevector, the next band lies 0.15 eV lower. Among the states within 0.1 eV of the edge, that vertical distance falls to about 0.01 eV.", "The remaining notes are on the crystal's structure and ground state.", "Its volume ends 5% smaller than in the measured structure from which it began. The calculation leaves out thermal and zero-point expansion."], "on_the_method": {"known_error": "We have no test on bands as narrow as its electrons' and holes', whose masses depend strongly on the functional, and whose real carriers often hop as small polarons."}}, "run_times": {"this_property": ["r²SCAN+rVV10 single point with band energies, 5 runs (74 atoms, 16 k-points): from 25 s (bands at 34 k-points) to 95 s (bands at 320 k-points) on 16 vCPUs, summing to 5.3 min.", "BoltzTraP2, band interpolation and Boltzmann transport (74 atoms, 6 bands, 314 irreducible k-points): 3 s on 4 vCPUs (AMD EPYC).", "Together these used 85 vCPU-minutes."]}}